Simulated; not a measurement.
{"formula": "RbK2CrO4", "space_group": "Fmm2", "property": "refractive index and optical absorption", "method": {"name": "r²SCAN+U by independent particles, moved to HSE06's gap, without excitons, local fields, phonons or spin–orbit coupling", "program": "dft", "known_error": "We have no test on magnets, and in our tests on 54 other crystals with direct gaps over 1.2 eV, it missed the refractive index measured below the gap by 3% on average."}, "notes": ["The onsets share the error of HSE06's gap. In our tests on 44 magnetic insulators of 3d metals, HSE06 missed the measured gap, mostly an edge of absorption, by 0.7 eV on average, and was usually too wide.", "The remaining notes are on the crystal's structure and ground state.", "r²SCAN+U can choose the wrong magnetic order, or give one to a crystal that really has none."], "caution": "Some of these results are doubtful; see the notes after them.", "values": {"refractive_index_at_long_wavelengths": 1.71, "electronic_permittivity": 2.94, "refractive_index_at_589_nm": 1.75, "refractive_index_at_589_nm_by_polarisation": {"along a": 1.73, "along b": 1.77, "along c": 1.74}, "birefringence_at_long_wavelengths": 0.033, "birefringence_at_589_nm": 0.037, "abbe_number": null, "onset_of_direct_absorption_at_1_per_μm_eV": 4.1, "onset_above_band_gap_eV": 1.63, "onset_of_direct_absorption_at_10_per_μm_eV": 4.18, "direct_absorption_at_589_nm_per_μm": 0, "efficiency_of_an_ideal_solar_cell_0.5_μm_thick_by_direct_absorption_percent": 0.2}, "structure": {"cell": {"a": 8.288, "b": 9.815, "c": 7.213}, "sites": [["Rb", "4a", 0, 0, 0], ["K", "8b", 0.25, 0.25, 0.1963], ["Cr", "4a", 0, 0, 0.5066], ["O", "8c", 0, 0.1515, 0.3885], ["O", "8d", 0.1674, 0, 0.6431]], "relaxed_in": "r²SCAN+U (U = 1 eV on Cr)", "starting_structure": "a calculated one from the Alexandria database"}, "ground_state": {"method": "r²SCAN+U", "program": "dft", "energy_above_hull_meV_per_atom": 38, "magnetic_order": "antiferromagnetic", "kind_of_order_is_decided_in_this_method": false}, "notes_on_the_results": {"notes": ["Every transition is moved up by 1.80 eV, which makes the least direct gap 2.63 eV, as in HSE06. The band gap in HSE06 is 2.48 eV, and without phonons nothing is absorbed between the two.", "The transition across r²SCAN+U's least direct gap is forbidden or nearly so: its Kane energy 2|p|²/m is under 0.01 eV. No transition at that point up to 3.0 eV higher has a mean Kane energy of 1 eV.", "Direct absorption that is under 1 per μm, but can still matter in a thick piece, begins at the least direct gap of 2.63 eV.", "The polarisations' onsets lie close together: their spread, from where one reaches 1 per μm to where all do, is 0.07 eV.", "Up to 10 eV, the mean ε₂, smoothed by 0.1 eV, has 6 peaks, of which the lowest in energy and the most prominent are 0.57 at 4.3 eV, 2.2 at 5.1 eV, 3.3 at 7.0 eV and 4.6 at 8.5 eV.", "The mean index rises by 0.0262 from 656 to 486 nm, for an Abbe number of 28.5, which doesn't count, since the crystal absorbs at or near those wavelengths.", "Sunlight (AM1.5G) offers 6.5 mA/cm² above the band gap of 2.48 eV, of which a film 500 nm thick on a mirror, with no reflection at its front, absorbs 0.1 by direct transitions. With only the radiative loss of a perfect absorber with that gap, a film's efficiency would be 0.2%. That is as uncertain as the absorption near the edge.", "The shift exceeds the gap that it corrects, so the strength of the absorption near the edge is uncertain. Where that absorption is strong, the index is uncertain too, even at long wavelengths. In a magnet one shift for all transitions is crude, and those within an ion's own shell, which colour many such crystals, are missing.", "The remaining notes are on the crystal's structure and ground state.", "The magnetic order is undecided, since the lowest states are too close to rank with confidence.", "The gap depends on the order: in r²SCAN+U and on the same k-points, another state, with a net moment of 1.0 μB per formula unit, has a gap that is 0.14 eV narrower.", "In our tests on oxides of tetravalent or pentavalent Cr, so narrow a gap in r²SCAN with a U was typically a quarter of HSE06's. So it may be several times too narrow, though the only one that we could set against measurement was too wide."]}, "run_times": {"this_property": ["HSE06 single point with band energies (16 atoms, 32 k-points, bands at 2 k-points, spin-polarised): 50 s on 16 vCPUs (Intel Xeon).", "r²SCAN+U single point with independent-particle optics (16 atoms, 144 k-points, 36-point k-mesh for the optics, 133 bands, k·p interpolation between the k-points, spin-polarised): 53 s on 16 vCPUs (Intel Xeon).", "r²SCAN+U single point with independent-particle optics (16 atoms, 144 k-points, 1 k-point for the optics, 33 empty bands, spin-polarised): 25 s on 16 vCPUs (Intel Xeon).", "Together these used 34 vCPU-minutes."]}}